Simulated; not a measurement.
{"material": "amorphous Si₈₃Al₁₇ oxynitride with 5% N", "nominal_atomic_percent": {"Al": 5.93, "N": 3.26, "O": 61.88, "Si": 28.94}, "how_its_cells_were_made": "The learned potential PET-MAD-S 1.6 cooled 6 melts of about 100 atoms (starting temperature 4000 to 4500 K) at 88 to 99 K/ps, with its pressure corrected to DFT's, to 45% of their starting temperature, and then to 300 K in a few ps. VASP, in r²SCAN+rVV10 without spin, then relaxed each glass's atoms and volume at 0 K. Springs kept the hot anions from pairing. So fast a quench leaves more disorder than a real glass has, and the composition may really crystallise or unmix.", "cell": "Number 6 of 6. One cell's values scatter about the glass's.", "atoms_in_the_cell": {"Al": 6, "N": 4, "O": 63, "Si": 30}, "structure": {"method": "A learned potential's quench, last relaxed in r²SCAN+rVV10 by our DFT code.", "cubic_cell_side_angstrom": 11.484, "positions_angstrom": {"Al": [[3.26, 0.8, 0.39], [2.81, 2.94, 4.85], [7.41, 2.22, 2.57], [1.23, 0.86, 2.75], [6.2, 5.7, 6.92], [4.0, 10.58, 2.09]], "N": [[1.98, 5.34, 7.97], [9.26, 5.68, 4.8], [4.77, 11.4, 0.63], [9.31, 10.98, 9.87]], "O": [[6.84, 1.75, 5.98], [0.27, 6.23, 5.99], [8.61, 5.91, 10.32], [9.36, 10.28, 7.09], [0.33, 5.09, 3.69], [7.49, 7.17, 3.36], [3.76, 7.42, 8.76], [6.19, 8.76, 1.59], [6.86, 4.38, 6.11], [7.51, 3.21, 3.92], [5.74, 7.04, 11.06], [6.83, 7.17, 5.88], [8.99, 4.54, 8.19], [5.41, 2.51, 8.07], [2.47, 0.83, 10.38], [9.16, 2.96, 6.09], [7.17, 9.88, 5.89], [2.43, 0.03, 1.77], [4.88, 8.96, 6.66], [6.07, 2.56, 1.57], [11.25, 0.2, 3.3], [3.34, 6.88, 0.55], [4.87, 2.72, 10.65], [11.31, 6.83, 8.56], [8.74, 8.38, 8.99], [6.79, 5.91, 8.51], [8.07, 8.17, 0.02], [2.09, 2.62, 8.49], [2.89, 4.17, 3.67], [0.89, 2.33, 1.93], [3.2, 9.98, 8.35], [10.54, 7.76, 10.8], [2.32, 1.33, 4.17], [9.33, 1.97, 8.53], [4.01, 5.26, 9.9], [4.52, 11.36, 3.61], [4.88, 6.79, 2.67], [3.43, 8.97, 2.23], [1.62, 8.37, 9.9], [3.33, 2.61, 1.06], [1.76, 8.0, 7.28], [7.46, 11.32, 0.51], [9.11, 8.31, 5.26], [11.28, 3.63, 7.63], [4.22, 1.83, 5.58], [9.13, 10.68, 4.28], [2.28, 6.72, 3.01], [5.16, 0.05, 7.25], [1.69, 4.77, 1.44], [3.14, 10.85, 5.85], [1.78, 3.42, 6.05], [6.35, 0.84, 9.9], [1.28, 3.13, 10.9], [7.17, 3.56, 9.8], [11.11, 9.43, 8.76], [4.5, 5.5, 7.13], [0.07, 1.21, 9.49], [6.09, 9.66, 10.55], [4.91, 4.8, 0.77], [9.75, 10.68, 1.42], [8.72, 1.17, 2.64], [5.62, 8.77, 4.15], [9.55, 1.42, 11.28]], "Si": [[7.85, 4.97, 9.23], [1.48, 1.92, 9.81], [1.72, 3.25, 0.95], [6.47, 8.41, 0.02], [4.1, 10.33, 7.06], [0.95, 6.59, 7.42], [8.78, 9.86, 5.62], [1.83, 5.18, 3.01], [6.08, 7.83, 2.91], [8.98, 7.49, 10.37], [3.59, 0.44, 4.74], [8.28, 6.99, 4.78], [9.72, 3.25, 7.59], [6.08, 11.22, 11.12], [4.89, 3.21, 0.7], [10.86, 5.68, 4.82], [3.45, 7.4, 2.1], [9.54, 9.79, 8.65], [5.46, 1.57, 6.77], [3.6, 5.82, 8.41], [4.48, 6.03, 11.26], [0.05, 8.1, 9.57], [9.73, 11.42, 2.92], [9.02, 11.35, 0.11], [2.59, 8.51, 8.61], [6.11, 8.71, 5.67], [6.03, 2.4, 9.59], [7.64, 3.14, 5.5], [1.42, 3.75, 7.56], [9.97, 1.09, 9.72]]}}, "density": {"method": "The volume that VASP's r²SCAN+rVV10 gave after the learned potential's quench.", "known_error": "It was 4% from the measured density (root mean square) in 45 oxide glasses and dense films.", "g_per_cm3": 2.27}, "thermal_conductivity": {"method": "Calculated by the harmonic theory of Allen and Feldman, in r²SCAN+rVV10 without spin, by our plane-wave PAW DFT code. That relaxed the cell's atoms again at its volume, to 0.003 eV/Å, and found its force constants by perturbation theory, at 500 eV and Γ. They were interpolated to 4×4×4 wavevectors, with the long-ranged forces of the Born charges. A mode's diffusivity sums its couplings to the others by the heat flux, and we gave that sum's delta function a Gaussian's standard deviation of 1.5 meV, which is four spacings of the lower half of the modes. The modes have Bose–Einstein statistics, and the structure is frozen at every temperature. Anharmonicity, the long free paths of sound waves, any electrons' heat and a film's interfaces are left out.", "known_error": "It usually reads low, and it failed its check on films. For about 55 bulk oxide glasses at room temperature, it gave a median 0.8 of the measured value, and 0.65 to 1.1 for eight in ten. About a quarter of those were measured as diffusivities, which we multiplied by our own heat capacities. For 19 oxide and nitride films the median was 0.8 too, but that range was 0.5 to 1.6, and it predicted the changes between one laboratory's films no better than assuming none. In–Zn and In–Ga–Zn oxides read 0.45 to 0.75, and no oxide of Hf or Zr could be checked. Other temperatures are nearly unchecked, and the cold values can be much lower still, as Si₃N₄'s was at 100 K.", "at_300_k_w_per_m_k": 0.85, "along_x_y_and_z_at_300_k_w_per_m_k": [0.892, 0.831, 0.828], "by_temperature_w_per_m_k": {"100 K": 0.407, "150 K": 0.577, "200 K": 0.697, "250 K": 0.784, "300 K": 0.85, "400 K": 0.942, "500 K": 1.0, "600 K": 1.04}}, "dielectric_response": {"method": "Perturbation theory in r²SCAN+rVV10 by our DFT code, on a shifted 2×2×2 mesh, with the ions' part from the harmonic modes at Γ. One soft mode can dominate that part in a cell.", "known_error": "These weren't themselves checked against measurements. In 356 oxide cells both constants were a median 2% above those of a method in VASP, whose static constant erred by about 25% against measured oxides. That one was 1.6 to 1.8 times too high for five of nine films with much La or Zr, and only 0.4 to 0.6 of the four highest measured constants, those of Nb₂O₅, SrTa₂O₆, LaLuO₃ and a bismuth borate.", "electronic_dielectric_constant": 2.25, "static_dielectric_constant": 4.13, "mean_born_charges_e": {"Al": 2.61, "N": -1.88, "O": -1.62, "Si": 3.13}}, "run_times": ["r²SCAN+rVV10 relaxation, perturbation theory with a field and Allen–Feldman sums in our DFT code (103 atoms): 442 s on 16 vCPUs (AMD EPYC)."]}